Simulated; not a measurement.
{"formula": "Sr2Zn7Si", "space_group": "P-4m2", "property": "electric field gradients and quadrupole couplings", "method": {"name": "r²SCAN", "program": "dft", "known_error": "In our tests on 74 crystals, 83 quadrupole couplings of various elements lay typically 10% from the measured ones, and within 25% four times in five, though small ones can be far off."}, "notes": ["The gradients are for atoms at rest. Vzz is the tensor's principal value of largest size. A coupling is the size of eQVzz/h, for the isotope's tabulated quadrupole moment Q (Stone, IAEA, INDC(NDS)-0833, 2021). A site's number counts its element's sites in the structure's order."], "caution": "Some of these results are doubtful; see the notes after them.", "structure": {"cell": {"a": 4.267, "c": 10.801}, "sites": [["Sr", "2g", 0, 0.5, 0.252], ["Zn", "1a", 0, 0, 0], ["Zn", "1b", 0.5, 0.5, 0], ["Zn", "1c", 0.5, 0.5, 0.5], ["Zn", "2g", 0, 0.5, 0.6298], ["Zn", "2g", 0, 0.5, 0.869], ["Si", "1d", 0, 0, 0.5]], "relaxed_in": "r²SCAN", "starting_structure": "a calculated one from the Alexandria database"}, "values": {"sites": {"Sr": {"Vzz_1e21_V_per_m2": 1.96, "asymmetry": 1.0, "isotope": "87Sr", "quadrupole_coupling_size_MHz": 14.4, "highest_NQR_line_MHz": 2.2}, "Zn1": {"Vzz_1e21_V_per_m2": -1.49, "asymmetry": 0.0, "Vzz_axis": "along c", "isotope": "67Zn", "quadrupole_coupling_size_MHz": 4.4, "highest_NQR_line_MHz": 1.32}, "Zn2": {"Vzz_1e21_V_per_m2": -0.78, "asymmetry": 0.0, "Vzz_axis": "along c", "isotope": "67Zn", "quadrupole_coupling_size_MHz": 2.3, "highest_NQR_line_MHz": 0.69}, "Zn3": {"Vzz_1e21_V_per_m2": -3.78, "asymmetry": 0.0, "Vzz_axis": "along c", "isotope": "67Zn", "quadrupole_coupling_size_MHz": 11.1, "highest_NQR_line_MHz": 3.34}, "Zn4": {"Vzz_1e21_V_per_m2": 1.01, "asymmetry": 0.09, "Vzz_axis": "at right angles to c", "isotope": "67Zn", "quadrupole_coupling_size_MHz": 2.98, "highest_NQR_line_MHz": 0.894}, "Zn5": {"Vzz_1e21_V_per_m2": -0.92, "asymmetry": 0.49, "Vzz_axis": "along c (towards a neighbouring Zn)", "isotope": "67Zn", "quadrupole_coupling_size_MHz": 2.71, "highest_NQR_line_MHz": 0.779}, "Si": {"Vzz_1e21_V_per_m2": -2.58, "asymmetry": 0.0}}}, "ground_state": {"method": "r²SCAN", "program": "dft", "energy_above_hull_meV_per_atom": 83, "magnetic_order": "none"}, "notes_on_the_results": {"notes": ["At Zn4, a coarser mesh of k-points changes the gradient by 9%.", "At Sr and Si, a coarser mesh of k-points may change the gradient by up to a quarter, or by 0.04 × 10²¹ V/m² where it is small.", "Where the asymmetry is near 1, Vzz's sign and axis say little."]}, "run_times": {"this_property": ["r²SCAN single point with electric field gradients, 2 runs (10 atoms): 12 s (968 k-points) and 23 s (1,960 k-points) on 16 vCPUs (AMD EPYC)."]}}